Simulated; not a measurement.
{"formula": "Pt7InSb2", "space_group": "I4/mmm", "property": "Mössbauer parameters", "of": {"nucleus": "121Sb"}, "method": {"name": "r²SCAN", "program": "dft", "known_error": "In our tests its isomer shifts missed 16 measured ones by 0.5 mm/s on average, and its quadrupole couplings missed 83 measured ones of various elements, three of them Sb's, by 10% in the median."}, "notes": ["The parameters are for atoms at rest. Velocities are for the γ ray of 37.13 keV. The coupling is eQVzz, for the ground level's tabulated quadrupole moment Q of −543 mb (Stone, IAEA, INDC(NDS)-0833, 2021).", "The isomer shift is against InSb, from the density at the nucleus by a straight line that is fitted to the measured shifts of 16 sites. In our tests that line put InSb itself at +0.47 mm/s, and not at zero. How well it ranks similar crystals hasn't been tested.", "Spin–orbit coupling is left out, which can move the gradients at and beside Pt, In and Sb. In our tests it moved some heavy elements' by next to nothing, and Bi's in Bi₂Se₃ by over half."], "values": {"sites": {"Sb": {"isomer_shift_mm_per_s": 2.51, "quadrupole_coupling_mm_per_s": 1.44, "Vzz_1e21_V_per_m2": -3.29, "asymmetry": 0, "Vzz_axis": "along c"}}}, "structure": {"cell": {"a": 3.985, "c": 22.744}, "sites": [["Pt", "2a", 0, 0, 0], ["Pt", "4d", 0, 0.5, 0.25], ["Pt", "8g", 0, 0.5, 0.0901], ["In", "2b", 0, 0, 0.5], ["Sb", "4e", 0, 0, 0.1687]], "relaxed_in": "r²SCAN", "starting_structure": "a calculated one from the Alexandria database"}, "ground_state": {"method": "r²SCAN", "program": "dft", "energy_above_hull_meV_per_atom": 13, "magnetic_order": "none"}, "notes_on_the_results": {"notes": ["By Löwdin's projections, Sb's valence shell holds 1.58 s and 3.30 p electrons, of which the p orbital along the axis of Vzz holds 1.14 electrons, and the two across it 1.08 each on average. These counts move charge from anions to cations, so they compare only between sites with like neighbours, and to about 0.03 electron. In our tests an imbalance of under 0.2 electron followed the gradient poorly. In a few test crystals an s electron was worth about −19 mm/s of shift, and a p electron +1."]}, "run_times": {"this_property": ["r²SCAN single point with electric field gradients (10 atoms, 2,304 k-points): 21 s on 16 vCPUs (AMD EPYC).", "r²SCAN single point with electric field gradients (10 atoms, 1,024 k-points): 34 s on 4 vCPUs (AMD EPYC).", "r²SCAN single point (10 atoms, 675 k-points): 37 s on 4 vCPUs (AMD EPYC).", "Together these used 10 vCPU-minutes."]}}